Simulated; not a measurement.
{"formula": "BaMg2O3", "space_group": "Immm", "property": "surface energy and band edges", "of": {"face": "(0 0 1)", "terminations": ["Mg, with O at 0.27 Å beneath it as cut", "BaO, with Mg at 2.02 Å beneath it as cut"]}, "method": {"name": "r²SCAN on a slab, with HSE06 for the band edges that are marked so", "program": "dft", "known_error": "In our tests on ten faces, ionisation energies were on average 0.4 eV off in HSE06 and 0.8 in r²SCAN, and up to 1.1 and 1.7 too low (MgO), and seven faces' affinities 0.3 and 0.4 eV off on average, and up to 0.9 and 1.2; the surface energy is untested."}, "notes": ["The band edges are the crystal's own, and leave out the face's states in the gap, which either side may hold.", "The cut breaks 13.3 Ba–O (2.91 Å) and 6.7 Mg–O (2.02 Å) bonds per nm², for the two new faces together.", "The slab's two sides differ, so its energy and stress are their means, and any pair of numbers is in the order of the terminations.", "The slab is bare and stoichiometric. A learned potential (PET-OMat) chose its cut and starting positions, from which r²SCAN relaxed it, with its middle held. A reconstruction may have been missed.", "The remaining notes are on the crystal's structure and ground state.", "The gap in r²SCAN is typically 20 to 30% too narrow, by our tests."], "structure": {"cell": {"a": 3.593, "b": 4.175, "c": 10.579}, "sites": [["Ba", "2a", 0, 0, 0], ["Mg", "4i", 0, 0, 0.3089], ["O", "2c", 0.5, 0.5, 0], ["O", "4j", 0.5, 0, 0.2163]], "relaxed_in": "r²SCAN", "starting_structure": "a calculated one from the Open Quantum Materials Database", "slab": {"atoms": 24, "thickness_A": 21.2, "surface_cell": {"a": 3.59, "b": 4.17, "gamma": 90.0}}}, "values": {"mean_surface_energy_J_per_m2": 0.93, "ionisation_energy_eV": [4.38, 3.38], "electron_affinity_eV": [0.63, -0.37], "ionisation_energy_hse06_eV": [5.04, 4.03], "electron_affinity_hse06_eV": [0.33, -0.68], "filled_surface_states_above_valence_top_eV": 0.23, "mean_tensile_surface_stress_averaged_over_directions_N_per_m": 1.9, "outer_atoms_move_out_from_slab_middle_A": [{"Mg": -0.14}, {"Ba": 0.01, "O": -0.01}]}, "ground_state": {"method": "r²SCAN", "program": "dft", "energy_above_hull_meV_per_atom": 46, "magnetic_order": "none"}, "notes_on_the_results": {"notes": ["The slab's lowest empty level lies 1.0 eV below the crystal's conduction band. It isn't counted as a state of the face, since it is bound by under 0.7 eV, if at all, and so probably spreads into the vacuum."]}, "run_times": {"this_property": ["The learned potential PET-OMat, first guess at the structure, which DFT may not use (6 atoms): 7 s on 4 vCPUs (Intel Xeon).", "The learned potential PET-OMat, screening and relaxations of candidate slabs, 3 runs (at most 128 atoms): from 38 s (1 face) to 2.3 min (12 faces) on 16 vCPUs (Intel Xeon), summing to 3.5 min.", "r²SCAN single point, 8 runs: from 4 s (6 atoms, 150 k-points) to 1.8 min (48 atoms, 12 k-points, cell with vacuum) on 4 vCPUs, summing to 3.6 min.", "r²SCAN single point, 5 runs (cell with vacuum): from 11 s (48 atoms, 6 k-points) to 42 s (84 atoms, 12 k-points) on 16 vCPUs (AMD EPYC), summing to 2.2 min.", "r²SCAN relaxation in a fixed cell, 2 runs (cell with vacuum): 20 s (18 atoms, 20 k-points, 4 steps) and 5.6 min (48 atoms, 9 k-points, 6 steps) on 4 vCPUs.", "r²SCAN relaxation in a fixed cell, 4 runs (cell with vacuum): from 11 s (24 atoms, 20 k-points, 4 steps) to 29 s (72 atoms, 9 k-points, 3 steps) on 16 vCPUs (AMD EPYC), summing to 94 s.", "r²SCAN single point with band energies, 3 runs (cell with vacuum): from 20 s (24 atoms, 30 k-points, bands at 44 k-points) to 98 s (84 atoms, 12 k-points, bands at 29 k-points) on 16 vCPUs (AMD EPYC), summing to 3.3 min.", "r²SCAN single point with band energies, 2 runs (6 atoms, bands at 1 k-point): 5 s (72 k-points) and 5 s (100 k-points) on 4 vCPUs (AMD EPYC).", "HSE06 single point with band energies (6 atoms, 72 k-points, bands at 3 k-points): 5 s on 16 vCPUs (AMD EPYC).", "HSE06 single point, 3 runs (cell with vacuum): from 43 s (18 atoms, 12 k-points) to 31 min (60 atoms, 6 k-points) on 16 vCPUs (AMD EPYC), summing to 43 min.", "Together these used 15 vCPU-hours.", "These runs were for 3 cuts of its faces together."]}}